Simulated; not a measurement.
{"material": "amorphous SiO₂/largely crystalline HfO₂ with an oxide layer of 75% Y and 25% Ti", "family": "dipole layers between amorphous silica and largely crystalline hafnia", "design": {"dopant": "Ti", "codopant": "Y", "share": 75}, "added_cations_1e14_per_cm2": {"Ti": 1.81, "Y": 5.44}, "method": "Learned potentials made this structure. NEP89 quenched the two films, and PET-MAD relaxed them, and then, with every mass set to 25 u, melted the middle of the stack at 5000 K, held it at 3200 K for 4.5 ps, cooled it to 1400 K in 9 ps and then to 100 K, and relaxed it. r²SCAN at 500 eV (PAW, Γ point, dipole correction) then relaxed it for up to 12 steps, towards 0.12 eV/Å. Atoms tagged 0 stayed where the potentials put them, and those tagged 2 moved as one body. The undoped stacks' and crystalline oxides' values were calculated beforehand in the DFT code, with the same PAW files. A threshold shift is the vacuum step of a blank, which is the same stack with a layer of HfO₂, less this stack's.", "check_against_measurements": "This method missed its check: for six elements, differences between mean shifts were 0.32 V off, where 0.25 was allowed and predicting no change gives 0.44. That supports a large change's direction, and not its size. The other quantities are unchecked. Measured with Ti alone, in other stacks: about +0.25 V for 1 nm of its oxide (Maeng et al., Applied Physics Letters 96, 082905, 2010). Measured with Y alone, in other stacks: −0.14 V for 0.1 nm of its oxide, and −0.22 V for 0.7 nm (Zheng et al., IEEE Transactions on Electron Devices, 2022).", "limits": "There is no silicon channel, gate metal or fixed charge, and the layer was put at the interface by hand. The potentials have no explicit long-range electrostatics. PET-MAD's energies favour large dipoles more than r²SCAN's do, so it probably exaggerates differences between layers. The slab's free faces can set its gap. The melt's height is fixed by an assumed volume for each oxide, which the added thickness mostly repeats.", "note": "This is one small glass. Its step scatters from glass to glass by 0.6 to 1.2 V, depending on the layer, so only the mean of many is a prediction. A state's shares are as the DFT code divides it among the atoms, and another division would give other shares.", "zero_of_the_shifts": "The blank only adds HfO₂ to HfO₂, which should shift nothing, yet its vacuum step lies 0.26 ± 0.05 V from that of the stack with no layer, for an unknown cause. So the zero of these shifts is unsure by about that much, and those from the blank were mostly more negative than the measured ones. This layer's mean shift is negative from the blank and positive from the stack with no layer, so the calculation doesn't show which way it moves a threshold.", "threshold_shift_of_all_cells_V": {"mean": -0.217, "standard_error": 0.07, "cells": 128, "mean_from_the_stack_with_no_layer": 0.047}, "r2SCAN": {"vacuum_step_hafnia_less_silica_eV": -1.416, "slab_gap_eV": 3.461, "highest_filled_state_shares": {"O": 0.94, "Si": 0.0, "Hf": 0.03, "Y": 0.02, "Ti": 0.0}, "lowest_empty_state_shares": {"O": 0.21, "Si": 0.01, "Hf": 0.0, "Y": 0.02, "Ti": 0.75}, "threshold_shift_V": 0.642, "largest_force_left_eV_per_angstrom": 0.094, "dopants": {"Ti": {"effective_coordination_number": 3.84, "oxygen_bond_angstrom": 1.858, "share_of_its_oxygens_on_Si": 0.38, "share_of_its_oxygens_on_Hf": 0.25}, "Y": {"effective_coordination_number": 5.12, "oxygen_bond_angstrom": 2.265, "share_of_its_oxygens_on_Si": 0.41, "share_of_its_oxygens_on_Hf": 0.5}}, "Si_O_Si_bridges": 42, "oxygens_on_one_Si": 12, "O_O_bonds": 0}, "structure_from_the_learned_potentials": {"cell_angstrom": [10.5, 10.5, 29.0], "elements": "O O O O O O Si O O O O Si O Si O O O O O O Si Si O O O Si O O Si Si O O Si O O O Si Si O O O Si O Si O Si O O O O O Si Si Si O O Si Si O Si O Si O Si O O O Si O O O Si O O O Hf O O O Hf Hf Hf O O O Hf Hf O O O O O O O O O O O Hf O O Hf O Hf O Hf O O Hf Hf O O Hf O O Hf Hf Hf O O O O O Hf Hf Hf O O O O O O Hf O O O Hf Hf O O Hf Hf O O Y Y O O O Ti O Y Y O Ti O O O O Y O O O O Y", "tags": "100011010110110101000100011010111101001101001011100110001101101100100010121122221211212212122221111112212112212121122112222121111212211211122212111111111111111111111", "positions_angstrom": [[7.78, 1.1, 13.216], [0.661, 9.747, 8.162], [6.392, 0.08, 5.897], [7.056, 6.276, 7.786], [9.488, 2.006, 11.498], [6.655, 4.588, 9.851], [3.548, 4.322, 8.408], [10.055, 0.008, 13.883], [1.014, 5.761, 5.539], [9.737, 10.165, 10.31], [0.579, 9.967, 16.201], [2.032, 4.522, 5.838], [1.863, 9.585, 10.658], [6.532, 9.384, 9.979], [0.21, 8.219, 6.044], [8.505, 1.887, 9.301], [8.786, 9.761, 6.886], [3.461, 5.363, 9.66], [6.623, 9.384, 8.311], [3.448, 2.837, 9.056], [7.683, 5.137, 8.717], [3.348, 9.396, 9.911], [4.848, 4.446, 7.439], [6.923, 8.059, 5.961], [3.56, 4.6, 5.186], [10.428, 5.539, 9.329], [3.207, 7.872, 9.37], [0.083, 6.417, 7.95], [0.754, 10.392, 9.717], [8.781, 2.547, 7.911], [7.761, 5.523, 12.123], [2.63, 7.117, 11.845], [0.973, 10.094, 14.627], [1.973, 0.889, 14.49], [0.452, 0.403, 5.783], [1.107, 3.316, 12.137], [10.4, 6.648, 6.34], [6.131, 1.59, 6.464], [0.108, 3.947, 9.714], [7.898, 7.93, 13.536], [1.228, 3.154, 5.389], [8.98, 1.107, 14.345], [7.602, 1.926, 7.023], [0.953, 1.858, 6.35], [1.059, 6.298, 10.163], [5.069, 4.354, 5.832], [8.863, 5.859, 9.679], [4.917, 9.496, 10.396], [6.598, 3.039, 11.952], [2.431, 1.623, 6.959], [10.278, 2.245, 7.404], [0.347, 2.743, 10.854], [8.699, 0.911, 10.559], [3.51, 1.493, 8.151], [5.62, 2.829, 5.512], [5.017, 1.381, 7.618], [6.504, 4.618, 11.51], [6.463, 2.142, 13.284], [8.871, 6.285, 5.854], [2.624, 6.631, 10.257], [0.987, 1.508, 9.944], [7.275, 6.494, 6.195], [5.287, 1.009, 13.451], [1.348, 7.339, 12.918], [2.263, 4.556, 7.45], [8.531, 4.134, 7.779], [7.293, 8.14, 10.734], [10.399, 9.663, 6.716], [6.222, 5.468, 5.44], [3.064, 0.186, 8.961], [10.323, 7.172, 12.365], [7.186, 9.444, 6.776], [6.283, 9.724, 18.915], [3.983, 10.154, 23.802], [3.727, 5.777, 16.197], [9.406, 7.845, 19.646], [9.22, 2.507, 21.8], [7.48, 7.714, 23.756], [7.485, 10.156, 23.805], [5.731, 3.755, 23.384], [5.949, 2.505, 19.591], [7.482, 1.096, 22.279], [9.228, 1.331, 17.922], [4.068, 1.784, 20.044], [3.981, 2.461, 23.752], [0.35, 0.084, 18.077], [3.986, 6.341, 22.278], [9.233, 10.477, 21.991], [0.48, 6.522, 20.177], [3.98, 4.904, 23.81], [0.711, 9.008, 19.361], [2.226, 2.501, 21.799], [0.486, 4.901, 23.814], [9.228, 7.755, 21.799], [5.735, 10.478, 21.987], [7.567, 3.844, 19.999], [7.239, 8.799, 16.285], [3.303, 3.467, 14.529], [2.153, 2.391, 19.589], [7.433, 6.898, 19.977], [0.431, 3.669, 19.81], [5.735, 9.006, 23.377], [5.728, 2.504, 21.796], [3.964, 5.496, 18.142], [7.481, 4.906, 23.814], [9.2, 2.531, 19.654], [10.344, 7.319, 15.687], [0.476, 2.459, 23.755], [9.23, 3.756, 23.389], [5.447, 8.2, 19.699], [5.734, 5.225, 21.994], [8.976, 9.354, 18.436], [7.482, 6.344, 22.284], [5.205, 7.274, 17.898], [3.71, 9.117, 19.73], [2.236, 9.003, 23.377], [0.486, 6.338, 22.282], [7.51, 10.424, 17.565], [1.923, 1.305, 17.956], [2.242, 7.75, 21.792], [7.475, 2.463, 23.757], [3.99, 7.712, 23.75], [9.234, 5.229, 22.002], [2.257, 7.822, 19.734], [3.982, 1.092, 22.277], [0.483, 5.049, 18.364], [9.114, 3.955, 18.066], [7.526, 1.312, 20.186], [0.393, 1.183, 20.11], [0.491, 7.709, 23.749], [0.882, 4.801, 16.391], [2.234, 5.223, 21.992], [9.233, 9.008, 23.382], [3.938, 6.481, 20.086], [9.316, 6.462, 18.209], [0.484, 10.15, 23.808], [7.539, 5.295, 18.592], [1.643, 6.739, 15.974], [2.587, 4.105, 18.617], [2.231, 10.475, 21.988], [0.482, 1.091, 22.282], [2.232, 3.755, 23.384], [1.979, 6.606, 18.087], [5.735, 7.754, 21.792], [4.207, 5.457, 14.037], [8.292, 7.052, 15.659], [7.369, 5.238, 16.571], [2.89, 8.349, 16.264], [5.216, 7.618, 14.653], [8.417, 7.208, 11.97], [4.987, 10.083, 15.875], [7.892, 3.036, 16.297], [3.956, 1.466, 15.14], [9.587, 2.547, 14.772], [4.652, 8.261, 16.249], [7.986, 0.68, 15.589], [1.87, 6.112, 13.974], [7.233, 0.206, 10.68], [1.498, 8.733, 13.808], [6.509, 9.619, 14.282], [6.543, 1.877, 17.724], [5.562, 4.382, 18.62], [6.401, 3.04, 14.632], [5.177, 5.219, 12.152], [1.185, 3.45, 14.277]]}, "structure_after_r2SCAN": {"cell_angstrom": [10.5, 10.5, 29.0], "elements": "O O O O O O Si O O O O Si O Si O O O O O O Si Si O O O Si O O Si Si O O Si O O O Si Si O O O Si O Si O Si O O O O O Si Si Si O O Si Si O Si O Si O Si O O O Si O O O Si O O O Hf O O O Hf Hf Hf O O O Hf Hf O O O O O O O O O O O Hf O O Hf O Hf O Hf O O Hf Hf O O Hf O O Hf Hf Hf O O O O O Hf Hf Hf O O O O O O Hf O O O Hf Hf O O Hf Hf O O Y Y O O O Ti O Y Y O Ti O O O O Y O O O O Y", "tags": "100011010110110101000100011010111101001101001011100110001101101100100010121122221211212212122221111112212112212121122112222121111212211211122212111111111111111111111", "positions_angstrom": [[7.672, 0.792, 12.873], [0.661, 9.747, 8.162], [6.392, 0.08, 5.897], [7.056, 6.276, 7.786], [9.432, 1.967, 11.472], [6.642, 4.515, 9.771], [3.548, 4.322, 8.408], [9.978, -0.215, 13.526], [1.014, 5.761, 5.539], [9.682, 10.123, 10.299], [0.301, 9.703, 15.894], [2.032, 4.522, 5.838], [1.825, 9.554, 10.63], [6.467, 9.31, 9.938], [0.21, 8.219, 6.044], [8.497, 1.853, 9.282], [8.786, 9.761, 6.886], [3.544, 5.392, 9.618], [6.623, 9.384, 8.311], [3.448, 2.837, 9.056], [7.683, 5.137, 8.717], [3.291, 9.362, 9.852], [4.848, 4.446, 7.439], [6.923, 8.059, 5.961], [3.56, 4.6, 5.186], [10.41, 5.494, 9.299], [3.091, 7.88, 9.203], [0.083, 6.417, 7.95], [0.696, 10.363, 9.716], [8.781, 2.547, 7.911], [7.764, 5.293, 12.042], [2.642, 7.129, 11.702], [0.839, 9.924, 14.385], [1.838, 0.716, 14.335], [0.452, 0.403, 5.783], [1.059, 3.264, 12.075], [10.4, 6.648, 6.34], [6.131, 1.59, 6.464], [0.015, 3.898, 9.676], [7.794, 7.675, 13.351], [1.228, 3.154, 5.389], [8.802, 0.734, 14.06], [7.602, 1.926, 7.023], [0.953, 1.858, 6.35], [1.107, 6.15, 10.111], [5.069, 4.354, 5.832], [8.854, 5.876, 9.684], [4.854, 9.362, 10.359], [6.541, 2.819, 11.72], [2.431, 1.623, 6.959], [10.278, 2.245, 7.404], [0.28, 2.698, 10.812], [8.63, 0.864, 10.541], [3.51, 1.493, 8.151], [5.62, 2.829, 5.512], [5.017, 1.381, 7.618], [6.492, 4.434, 11.418], [6.308, 1.751, 12.904], [8.871, 6.285, 5.854], [2.632, 6.626, 10.132], [0.94, 1.473, 9.916], [7.275, 6.494, 6.195], [5.131, 0.617, 12.948], [1.267, 7.259, 12.678], [2.263, 4.556, 7.45], [8.531, 4.134, 7.779], [7.196, 8.043, 10.678], [10.399, 9.663, 6.716], [6.222, 5.468, 5.44], [3.064, 0.186, 8.961], [10.25, 7.165, 12.09], [7.186, 9.444, 6.776], [5.782, 9.344, 18.453], [3.529, 9.79, 23.375], [3.341, 5.446, 15.85], [8.955, 7.514, 19.216], [8.766, 2.144, 21.373], [7.026, 7.35, 23.329], [7.031, 9.793, 23.378], [5.277, 3.391, 22.957], [5.495, 2.118, 19.143], [7.028, 0.733, 21.852], [8.757, 1.052, 17.513], [3.616, 1.43, 19.616], [3.527, 2.097, 23.324], [-0.116, -0.205, 17.732], [3.532, 5.978, 21.852], [8.779, 10.114, 21.564], [0.012, 6.174, 19.734], [3.526, 4.541, 23.383], [0.261, 8.668, 18.946], [1.772, 2.137, 21.372], [0.032, 4.537, 23.387], [8.774, 7.391, 21.372], [5.281, 10.114, 21.56], [7.09, 3.494, 19.558], [6.806, 8.34, 15.97], [3.146, 3.22, 14.26], [1.708, 2.086, 19.187], [7.008, 6.528, 19.592], [-0.005, 3.348, 19.414], [5.281, 8.642, 22.95], [5.274, 2.141, 21.369], [3.552, 5.152, 17.766], [7.027, 4.542, 23.387], [8.753, 2.224, 19.254], [10.113, 7.129, 15.38], [0.022, 2.095, 23.328], [8.776, 3.392, 22.962], [5.034, 7.81, 19.302], [5.28, 4.862, 21.568], [8.514, 9.064, 18.064], [7.028, 5.981, 21.857], [4.983, 6.788, 17.551], [3.306, 8.752, 19.32], [1.782, 8.639, 22.95], [0.032, 5.975, 21.855], [7.028, 10.07, 17.139], [1.412, 1.059, 17.567], [1.788, 7.386, 21.365], [7.021, 2.099, 23.33], [3.536, 7.348, 23.323], [8.78, 4.865, 21.575], [1.826, 7.522, 19.326], [3.528, 0.728, 21.85], [0.072, 4.741, 17.967], [8.701, 3.677, 17.706], [7.077, 0.952, 19.746], [-0.072, 0.846, 19.704], [0.037, 7.346, 23.322], [0.523, 4.548, 15.994], [1.78, 4.859, 21.565], [8.779, 8.644, 22.955], [3.503, 6.139, 19.679], [8.834, 6.187, 17.732], [0.03, 9.786, 23.381], [7.042, 4.963, 18.158], [1.407, 6.546, 15.649], [2.139, 3.791, 18.222], [1.777, 10.111, 21.561], [0.028, 0.727, 21.854], [1.778, 3.391, 22.958], [1.588, 6.279, 17.723], [5.281, 7.39, 21.365], [3.881, 5.249, 13.707], [8.091, 6.698, 15.429], [7.003, 4.849, 16.139], [2.742, 8.072, 16.13], [4.867, 7.382, 14.316], [8.367, 7.02, 11.788], [4.86, 9.852, 15.543], [7.6, 2.659, 15.969], [3.982, 1.3, 14.748], [9.33, 2.171, 14.586], [4.509, 8.025, 15.968], [7.771, 0.153, 15.195], [1.676, 5.985, 13.665], [7.157, 0.15, 10.553], [1.452, 8.586, 13.633], [6.248, 9.209, 13.866], [6.079, 1.513, 17.256], [5.103, 3.967, 18.176], [6.096, 2.484, 14.336], [5.156, 5.02, 12.03], [1.005, 3.033, 14.206]]}, "run_times": ["melt and quench of 2 cells with the learned potential PET-MAD, 64 runs (165 atoms): 2,120 to 9,281 s each on 4 vCPUs (AMD EPYC, Intel Xeon).", "r²SCAN relaxation, 128 runs (165 atoms): 113 to 1,138 s each on 16 vCPUs (AMD EPYC, Intel Xeon).", "HSE06 single point, 4 runs (165 atoms): 720 to 931 s each on 16 vCPUs (Intel Xeon)."]}